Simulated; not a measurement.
{"formula": "LaCo2In5", "space_group": "Immm", "property": "magnetic ordering temperature, exchange couplings and magnons", "method": {"name": "r²SCAN linear response, with a classical Monte Carlo", "program": "The DFT code and UppASD 6.0.2"}, "notes": ["The spins are turned slightly, with all the electrons free to relax, and the energy is mapped on E = −Σ J e·e over pairs of unit vectors, so a positive J favours parallel spins.", "The Curie–Weiss temperature is much rougher than an ordering temperature, and can have the wrong sign where couplings compete.", "A coupling's neighbours are the number of such pairs that an atom of its first site has, on average.", "The remaining notes are on the crystal's structure and ground state.", "r²SCAN puts the magnetic metals Cr, Fe and Co too low in energy beside many of their compounds, so one that has been made can seem unstable, most of all where that element is among its competing phases.", "r²SCAN can give a metal moments that are too large, or that the real one lacks, and can choose the wrong order."], "caution": "Some of these results are doubtful; see the notes after them.", "structure": {"cell": {"a": 4.305, "b": 7.731, "c": 10.472}, "sites": [["La", "2a", 0, 0, 0], ["Co", "4j", 0.5, 0, 0.2563], ["In", "2d", 0.5, 0, 0.5], ["In", "8l", 0, 0.1947, 0.3423]], "relaxed_in": "r²SCAN", "starting_structure": "a guess, made by putting other elements into a structure that a learned potential had relaxed, and scaling its cell"}, "values": {"neel_temperature_K": 144, "mean_field_temperature_K": 188, "curie_weiss_temperature_K": -164, "model_keeps_the_order": true, "magnon_bandwidth_meV": 147, "fastest_magnon_speed_km_per_s": 79, "slowest_magnon_speed_km_per_s": 48, "mean_spins_with_what_they_induce_μB": {"Co": 1.21}, "chief_couplings": [{"pair": "Co–Co", "distance_Å": 4.31, "neighbours": 2, "spins": "opposed", "J_meV": -7.8}, {"pair": "Co–Co", "distance_Å": 4.43, "neighbours": 2, "spins": "opposed", "J_meV": -6.6}, {"pair": "Co–Co", "distance_Å": 4.43, "neighbours": 2, "spins": "parallel", "J_meV": -0.1}, {"pair": "Co–Co", "distance_Å": 5.1, "neighbours": 1, "spins": "parallel", "J_meV": 3.9}, {"pair": "Co–Co", "distance_Å": 5.37, "neighbours": 1, "spins": "parallel", "J_meV": 8.2}, {"pair": "Co–Co", "distance_Å": 6.68, "neighbours": 2, "spins": "opposed", "J_meV": -3.4}, {"pair": "Co–Co", "distance_Å": 6.86, "neighbours": 4, "spins": "parallel", "J_meV": -1.7}, {"pair": "Co–Co", "distance_Å": 6.86, "neighbours": 4, "spins": "opposed", "J_meV": -0.9}, {"pair": "Co–Co", "distance_Å": 7.53, "neighbours": 2, "spins": "parallel", "J_meV": 2.4}, {"pair": "Co–Co", "distance_Å": 7.53, "neighbours": 2, "spins": "opposed", "J_meV": 0.7}]}, "ground_state": {"method": "r²SCAN", "program": "dft", "energy_above_hull_meV_per_atom": 125, "magnetic_order": "antiferromagnetic"}, "notes_on_the_results": {"notes": ["In this calculation it is a metal.", "All of one atom's couplings add up to: Co +65.5 meV. In such a sum each counts as positive where it favours this order. The model fades them out between 12 and 24 Å, and each sum is of the faded ones, though the chief couplings are given whole. Couplings that aren't listed change these sums markedly. Pairs that the crystal's symmetry relates have different couplings in this order, which no Heisenberg model on a rigid lattice would give. The couplings are therefore averaged for all but the magnons, and then add up to: Co +48.6 meV. In the model, parallel spins lie 45 meV per spin above this order, with the structure held.", "In the model this order is stable against every small turn, so no spiral, canting or other order lies lower.", "Couplings that oppose this order cancel 37% of those that favour it. The Monte Carlo's figure is sensitive to errors in that share.", "The magnons are from linear spin-wave theory without anisotropy. The higher magnons would be broadened by the electrons' spin flips.", "The response is on a k-mesh of 294 points, with a smearing of 0.1 eV.", "A metal's distant couplings converge slowly. In our test on 142 metals of up to 16 atoms, by the force theorem, a k-mesh 1.5 times as fine, with the couplings faded out by 36 Å, changed the mean-field temperature by a median 1%. It changed those stiffnesses and magnon speeds that we would give as values by a median 3%, and one in ten by over 14%, and it reversed the order's stability against small turns in 9 of the metals."]}, "run_times": {"this_property": ["r²SCAN single point (16 atoms, 45 k-points, spin-polarised, light settings): 29 s on 4 vCPUs (AMD EPYC).", "r²SCAN single point with exchange couplings (16 atoms, 294 k-points, spin-polarised): 7.5 min on 16 vCPUs (Intel Xeon).", "UppASD, classical Heisenberg Monte Carlo temperature scan with the model's ground state and spin waves (4 spins and 1,348 couplings per cell, supercells of some thousands of spins): 4.9 min on 2 vCPUs (AMD EPYC).", "Together these used 2.2 vCPU-hours."]}}